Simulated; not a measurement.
{"title": "H₂O breaking the Si–N back bond of (*NH)(*O)Si(OH)₂, with a neighbouring group of the surface as the proton's relay, on amorphous Si₂N₂O with 1.7 NH₂, 3.4 OH and 3.4 NH per nm² (after 1 H₂O), at site 1", "sort": "cleavage of a back bond", "process": "chemical etching, by neutral molecules or atoms in a vacuum, with no ions, light or solvent", "equation": "(*NH)(*O)Si(OH)₂ + H₂O(g) → (*O)Si(OH)₃ + *NH₂", "notation": "A star marks an atom that is bound to the rest of the solid, a dot a dangling bond, and (g) one molecule or atom in the gas.", "surface": "amorphous Si₂N₂O with 1.7 NH₂, 3.4 OH and 3.4 NH per nm². The surface had already been through (*NH)₂(*O)Si(OH) + H₂O(g) → (*NH)(*O)Si(OH)₂ + *NH₂. Each earlier step gave the lowest such product that a search found, whatever its barrier. The values are those of this slab's site 1 alone, and a glass's other sites can differ widely, even with the same formula.", "molecules": ["H₂O, water"], "series": [{"series": "A molecule breaks one of a surface atom's bonds (the etchant: H₂O; the surface: amorphous Si₂N₂O with 1.7 NH₂, 3.4 OH and 3.4 NH per nm²; the site: 1; the bond: to *NH (a back bond); the atom's end groups: (OH)₂; the atom's bonds to the solid: 2; the earlier steps: 1 × H₂O)", "what_changes": "the proton's relay", "here": "a group of the surface"}, {"series": "A molecule breaks one of a surface atom's bonds (the etchant: H₂O; the proton's relay: a group of the surface; the surface: amorphous Si₂N₂O with 1.7 NH₂, 3.4 OH and 3.4 NH per nm²; the site: 1; the atom's end groups: (OH)₂; the atom's bonds to the solid: 2; the earlier steps: 1 × H₂O; the kind of bond: one to the solid)", "what_changes": "the bond", "here": "to *NH (a back bond)"}, {"series": "A molecule breaks one of a surface atom's bonds (the etchant: H₂O; the proton's relay: a group of the surface; the atom's end groups: (OH)₂; the atom's bonds to the solid: 2; the earlier steps: 1 × H₂O; the kind of bond: one to the solid)", "what_changes": "the surface and its site, and where an atom has unlike bonds the one that breaks", "here": "amorphous Si₂N₂O with 1.7 NH₂, 3.4 OH and 3.4 NH per nm²; site 1; (*NH)(*O)Si(OH)₂; bond to *NH (a back bond)"}, {"series": "A molecule breaks one of a surface atom's bonds (the etchant: H₂O; the proton's relay: a group of the surface; the surface: amorphous Si₂N₂O with 1.7 NH₂, 3.4 OH and 3.4 NH per nm²; the site: 1; the atom's end groups at first: (OH); the kind of bond: one to the solid; the earlier steps' gas: H₂O)", "what_changes": "the number of earlier steps on that atom, and where an atom has unlike bonds the one that breaks", "here": "1, (*NH)(*O)Si(OH)₂, bond to *NH (a back bond)"}], "method": {"slab": "The slab was cut from a glass that learned NEP potentials quenched from the melt, and that r²SCAN+rVV10 relaxed to zero stress. Its lower part is held, and the cut bonds there are capped with H. The learned PET-MAD-S 1.6 annealed both the glass and the slab's top, and r²SCAN+rVV10 then chose among several forms. For this record DFT relaxed all but the 43 held atoms of the slab's 118 (Si₃₅N₃₈H₂₆O₁₉), in a periodic cell of 10.92 by 10.79 Å at 90° (1.18 nm²) that is 25 Å high. The cell's sides and the held atoms' places were set beforehand, with our DFT code, another plane-wave PAW code.", "dft": "Plane-wave PAW DFT in VASP 6.6.1, with a cutoff of 500 eV, the Γ point alone, Gaussian smearing of 0.01 eV and a dipole correction. Each gas is one molecule in a box, at the same cutoff. The PAW datasets are VASP's H_GW, N_GW_new, O_GW_new and Si, whose projectors are applied in real space on slabs. Structures were converged on r²SCAN+rVV10's own forces, to 0.03 eV/Å unless a doubt says otherwise, by our optimiser, in which a learned potential only chooses the next point. Each energy is then a single point from a fresh start, with its total moment held at a whole number. Where a closed shell on a slab had orbitals that polarise easily, or a narrow gap, a start with opposed moments was tried too, and a triplet if that won, if the gap was narrow or, in r²SCAN+rVV10, if one atom had filled and empty levels close together. A molecule with a small gap was tried at other total moments. Other methods began from r²SCAN+rVV10's moments, and on a slab kept an open shell's total. The lowest state is given, and that search can miss a lower one. The values in HSE06-D3(BJ), rev-vdW-DF2 and RPBE are such single points on r²SCAN+rVV10's structures, and not those methods' own minima or saddles. RPBE has no dispersion term, so can put a state that dispersion binds, as it does a large adsorbed molecule, far too high. Short launches in RPBE start each run, seed its spins, and print the charges of r²SCAN+rVV10's orbitals, which they then hold still. Their energies and forces, of which VASP can warn, aren't used. HSE06's exact exchange is on VASP's coarser grid (PRECFOCK = Fast), which by an estimate puts about 1% of such cases off by 0.02 to 0.05 eV, or over 10% of a small value.", "search": "Paths were searched with the potential PET-MAD (PET-MAD-S 1.6, learned from r²SCAN without spin), with D3(BJ) added. From 3 choices of reacting atoms it relaxed 203 poses with the bonds half made, tried to climb from 29 of them to saddles, and drove the bonds from 42 other starts, and found 47 paths, repeats included. 4 of the lowest paths were then tried in DFT. The record gives one that runs downhill from the gas if there is one, and otherwise the lowest, preferring those without side reactions. Each saddle has a negative curvature in DFT, and was followed down on both sides. A lower path, or another reaction altogether, may exist. Any barrier between the gas and the path's start wasn't searched for in DFT. Beside those counts, a second search from 35 new starts, with another learned potential, offered DFT no further path. The lowest product was also sought by a second search, from new starts. Paths were only sought at the bonds that have a relay nearby, but products at any of the site's like bonds. DFT also relaxed an adsorbed form that an earlier search had met on this surface, for this step or another. That gave the adsorbed complex.", "zero_point_terms": "They are harmonic, from the vibrations of 16 atoms at and around the reacting bonds, with all the others held. DFT's are from central differences of 0.03 Å, which soften the turning of an X–H, so that a free H₂'s or HF's reads up to about 200i cm⁻¹. "}, "known_errors": ["Where 17 saddles from the same search were set against experiments, mostly for small molecules on silicon and metals, r²SCAN+rVV10's energy from the gas was off by 0.38 eV on average (70% of their mean size), and too low in 16. Against seven measured activation energies of eliminations from silanes, halodisilanes and germanes in the gas, r²SCAN+rVV10 with zero-point terms was off by 0.18 eV on average (8%), and missed our mark on the changes between like reactions (0.28 eV off, or about 100% of their mean size). On those molecules ωB97M-V (7%) and CCSD(T) (5%) met our marks. The highest step of one atom's removal didn't predict the measured activation energies of eight whole etches of Si and SiO₂, and missed our mark. Three of those, all by halogens or their atoms, had a stage for which no path to a stable product was found, and the other five were off by 0.8 eV on average (about 80%). These checks, and any counts of repeated searches, are from calculations in our DFT code, another code. The quickest 26 of 28 steps that were searched afresh in both codes had the same sort of outcome, though in one a search found only a part of the path. Their r²SCAN+rVV10 barriers and other energies differed by a mean 0.018 eV (under 2%), and by at most 0.05 eV but for two reaction energies (0.13 and 0.28 eV), whose searches probably found different products. The other 2 weren't compared.", "In a random 44 steps with a whole barrier, a harder search from another seed moved that by a mean 0.04 eV (3%), and lowered no highest saddle by over 0.05 eV, but in two it found only a barrier 0.3 or 0.5 eV (5 or 48%) higher. Of eight with a partial or stray path, it lowered one by 1.05 eV (75% of those barriers' mean). Of 11 with no barrier, it gave a saddle in one. ", "Energies are electronic ones, extrapolated to no smearing, with no zero-point, thermal or entropy terms and no spin–orbit coupling. They hold for this slab and coverage, and the slab's size wasn't varied for this case.", "A surface that earlier steps prepared may not be in its lowest form. "], "doubts": ["This is one patch of 1.2 nm² of one glass, whose sites differ from each other and from other patches'. Its top has tetrahedra that share an edge, which may be unusually reactive."], "reacting_bonds": {"mechanism_searched": "The reacting Si atom gains OH, and the N atom from which it parts gains H. The proton goes by way of a neighbouring group of the surface, which takes it and gives up one of its own.", "site_and_mechanism": "by a relay", "bonds_to_form": ["Si82–O119", "N79–H120", "N85–H98"], "bonds_to_break": ["O119–H120", "N79–H98", "Si82–N85"]}, "outcome": "Three saddles were found on the path.", "values": [{"quantity": "barrier", "definition": "The energy of saddle 1 less that of the adsorbed complex. It's the path's largest rise from a minimum to a later saddle. The path itself starts 0.31 eV above the latter, and no barrier between those two was calculated.", "eV": {"r²SCAN+rVV10": 2.29, "HSE06-D3(BJ)": 2.42, "rev-vdW-DF2": 2.18, "RPBE": 2.49}, "agreement": "The slab's 3 methods with dispersion span 0.24 eV, or 10% of r²SCAN+rVV10's value.", "zero_point_term_to_add_eV": {"r²SCAN+rVV10": -0.04}}, {"quantity": "saddle's energy from the gas", "definition": "The energy of saddle 1 less that of the reactants apart. It's negative where the saddle lies below the gas's level.", "eV": {"r²SCAN+rVV10": 1.54, "HSE06-D3(BJ)": 1.69, "rev-vdW-DF2": 1.45, "RPBE": 2.05}, "agreement": "The slab's 3 methods with dispersion agree on the sign, and span 0.24 eV, or 16% of r²SCAN+rVV10's value. RPBE, without dispersion, has the same sign as r²SCAN+rVV10.", "zero_point_term_to_add_eV": {"r²SCAN+rVV10": 0.05}}, {"quantity": "reverse barrier", "definition": "The energy of saddle 1 less that of the path's end. It's the largest such rise on the way back from the path's end.", "eV": {"r²SCAN+rVV10": 0.68, "HSE06-D3(BJ)": 0.7, "rev-vdW-DF2": 0.58, "RPBE": 0.72}, "agreement": "The slab's 3 methods with dispersion span 0.12 eV, or 18% of r²SCAN+rVV10's value.", "zero_point_term_to_add_eV": {"r²SCAN+rVV10": -0.07}}, {"quantity": "adsorption energy", "definition": "The energy of the adsorbed complex less that of the reactants apart. It's negative where the gas binds, before it reacts. Only places near the reacting sites were searched.", "eV": {"r²SCAN+rVV10": -0.75, "HSE06-D3(BJ)": -0.73, "rev-vdW-DF2": -0.73, "RPBE": -0.43}, "agreement": "The slab's 3 methods with dispersion agree on the sign, and span 0.02 eV, or 3% of r²SCAN+rVV10's value. RPBE, without dispersion, has the same sign as r²SCAN+rVV10.", "zero_point_term_to_add_eV": {"r²SCAN+rVV10": 0.09}}, {"quantity": "reaction energy", "definition": "The energy of the path's end less that of the reactants apart. It's negative where the step releases energy. The product is the minimum in which this path ends, and may not be the lowest.", "eV": {"r²SCAN+rVV10": 0.86, "HSE06-D3(BJ)": 0.99, "rev-vdW-DF2": 0.87, "RPBE": 1.33}, "agreement": "The slab's 3 methods with dispersion agree on the sign, and span 0.13 eV, or 15% of r²SCAN+rVV10's value. RPBE, without dispersion, has the same sign as r²SCAN+rVV10.", "zero_point_term_to_add_eV": {"r²SCAN+rVV10": 0.12}}, {"quantity": "reaction energy to the lowest product found", "definition": "The same equation's energy, to the lowest product of a separate search over sites and conformers, which a learned potential proposed and DFT relaxed. No path to that product was calculated. This case's series take this value. Its route or site: by a relay.", "eV": {"r²SCAN+rVV10": 0.68, "HSE06-D3(BJ)": 0.82, "rev-vdW-DF2": 0.74, "RPBE": 1.24}, "agreement": "The slab's 3 methods with dispersion agree on the sign, and span 0.14 eV, or 21% of r²SCAN+rVV10's value. RPBE, without dispersion, has the same sign as r²SCAN+rVV10."}], "rate_constants": {"about": "log₁₀ of rates in s⁻¹ over one saddle at one site, by harmonic transition-state theory. Each takes its method's energies, and r²SCAN+rVV10's quantum vibrations of the atoms that the zero-point terms cover, with those under 50 cm⁻¹ raised to that. The spread is that of the methods with dispersion. It isn't the whole error, since tunnelling, other paths, anharmonic motion and the other atoms' entropy are left out. None is given where a barrier is too low for the theory, or from a molecule that the method binds by under 3kT. They haven't been checked against measurements, and aren't rates of growth or etching.", "tables": [{"of": "From the gas over saddle 1. It's for a free site and an ideal gas at 1 Torr, and holds while adsorbed molecules mostly desorb again. None is given where they would mostly fill the site.", "rates": [{"celsius": 250, "log10_per_second": {"r²SCAN+rVV10": -13.2, "HSE06-D3(BJ)": -14.7, "rev-vdW-DF2": -12.4, "RPBE": -18.2}, "spread_in_decades": 2.3}, {"celsius": 600, "log10_per_second": {"r²SCAN+rVV10": -7.1, "HSE06-D3(BJ)": -8.0, "rev-vdW-DF2": -6.6, "RPBE": -10.1}, "spread_in_decades": 1.4}]}, {"of": "From the adsorbed complex over saddle 1. The molecule can desorb instead, so this doesn't rank gases by how readily they react.", "rates": [{"celsius": 25, "log10_per_second": {"r²SCAN+rVV10": -25.8, "HSE06-D3(BJ)": -28.0, "rev-vdW-DF2": -23.9, "RPBE": -29.1}, "spread_in_decades": 4.1}, {"celsius": 250, "log10_per_second": {"r²SCAN+rVV10": -9.5, "HSE06-D3(BJ)": -10.8, "rev-vdW-DF2": -8.5, "RPBE": -11.4}, "spread_in_decades": 2.3}, {"celsius": 600, "log10_per_second": {"r²SCAN+rVV10": -0.9, "HSE06-D3(BJ)": -1.7, "rev-vdW-DF2": -0.3, "RPBE": -2.0}, "spread_in_decades": 1.4}]}, {"of": "Backwards from the path's end over saddle 1.", "rates": [{"celsius": 25, "log10_per_second": {"r²SCAN+rVV10": 2.2, "HSE06-D3(BJ)": 1.8, "rev-vdW-DF2": 3.8, "RPBE": 1.4}, "spread_in_decades": 2.0}, {"celsius": 250, "log10_per_second": {"r²SCAN+rVV10": 6.5, "HSE06-D3(BJ)": 6.3, "rev-vdW-DF2": 7.4, "RPBE": 6.1}, "spread_in_decades": 1.1}, {"celsius": 600, "log10_per_second": {"r²SCAN+rVV10": 8.8, "HSE06-D3(BJ)": 8.7, "rev-vdW-DF2": 9.3, "RPBE": 8.5}, "spread_in_decades": 0.6}]}]}, "notes": ["Where two minima follow each other on the path, the saddle between them wasn't located. They can differ in conformation or in bonding."], "states": {"about": "All of these are r²SCAN+rVV10's, unless a key names another method. An atom's number is its place in the cell, and a bonded neighbour is any atom within about 1.3 times the sum of the covalent radii, which at a saddle can be a mere contact. Energies count from the surface before the step, with any arriving gas far away. An imaginary wavenumber is from DFT's curvature along a direction that the optimiser's model gave, so its size is roughly a lower limit. Stiff vibrations are the harmonic ones above 1300 cm⁻¹, of the atoms around the reacting bonds alone. A slab's gap and edges are those of the whole thin slab at its k-points, surface states and underside included, so they aren't the material's own. Where a molecule has no bound empty level, its LUMO is a state of its box. The dipole is the whole cell's, and is positive where its positive end is on top. Bader's charges are from VASP's smooth valence density, in basins that critic2 found, and in tests lay up to 0.23 e from those of our DFT code (about 6% of Si's, and 10% of H's). ", "in_order": [{"state": "the surface before the step", "is": "a minimum", "lengths_Å": {"N85–H98": 2.11, "N79–H98": 1.02, "Si82–N85": 1.71}, "stiff_vibrations_per_cm": [3102, 3467, 3509, 3589], "bonded_neighbours_Å": {"N79": "H98 1.02, Si75 1.69, Si62 1.70", "N85": "H99 1.02, Si82 1.71, Si73 1.71", "H98": "N79 1.02"}, "bader_charges_e": {"N79": -2.05, "Si82": 3.2, "N85": -1.98, "H98": 0.5}, "gap_eV": {"r²SCAN+rVV10": 4.4, "HSE06-D3(BJ)": 5.05}, "band_edges_from_the_vacuum_eV": {"r²SCAN+rVV10": {"highest_filled": -5.32, "lowest_empty": -0.92}, "HSE06-D3(BJ)": {"highest_filled": -5.99, "lowest_empty": -0.93}}, "dipole_e_Å": 0.06, "angles_deg": {"Si82–N85–Si73": 135}}, {"state": "the arriving gas", "is": "a molecule of H₂O", "lengths_Å": {"O119–H120": 0.96}, "stiff_vibrations_per_cm": [1629, 3778, 3882], "bonded_neighbours_Å": {"O119": "H120 0.96, H121 0.96", "H120": "O119 0.96"}, "bader_charges_e": {"O119": -1.25, "H120": 0.62}, "homo_lumo_gap_eV": {"r²SCAN+rVV10": 7.19, "HSE06-D3(BJ)": 7.95}}, {"state": "the adsorbed complex", "is": "a minimum off the path, the lowest that was found with the gas whole, which may lie at another site", "energy_eV": -0.75, "lengths_Å": {"O119–H120": 0.96, "O119–H110": 1.75, "H121–O116": 1.76}, "stiff_vibrations_per_cm": [1330, 1645, 2645, 3380, 3470, 3509, 3553, 3828], "bonded_neighbours_Å": {"H110": "O109 0.99", "O116": "H118 1.03, Si82 1.63", "O119": "H120 0.96, H121 0.98", "H120": "O119 0.96", "H121": "O119 0.98"}, "bader_charges_e": {"H110": 0.67, "O116": -1.51, "O119": -1.3, "H120": 0.63, "H121": 0.67, "sum over the atoms from the gas": 0.0}, "gap_eV": {"r²SCAN+rVV10": 4.4, "HSE06-D3(BJ)": 5.06}, "dipole_e_Å": 0.09}, {"state": "the path's start", "is": "a minimum", "energy_eV": -0.45, "lengths_Å": {"Si82–O119": 5.47, "N79–H120": 1.89, "N85–H98": 2.16, "O119–H120": 0.99, "N79–H98": 1.02, "Si82–N85": 1.7}}, {"state": "saddle 1", "is": "a saddle", "energy_eV": 1.54, "lengths_Å": {"Si82–O119": 1.85, "N79–H120": 1.23, "N85–H98": 2.75, "O119–H120": 1.29, "N79–H98": 1.03, "Si82–N85": 1.78}, "angles_deg": {"H120–O119–Si82": 100, "N85–Si82–O119": 81, "O119–H120–N79": 156, "H98–N79–H120": 96, "N79–H98–N85": 98, "Si82–N85–H98": 64}, "imaginary_wavenumber_per_cm": 655, "stiff_vibrations_per_cm": [1308, 1528, 1678, 3269, 3456, 3550, 3731, 3816], "bonded_neighbours_Å": {"N79": "H98 1.03, H120 1.23, Si62 1.76, Si75 1.77", "N85": "H99 1.02, Si73 1.68, Si82 1.78", "H98": "N79 1.03", "O119": "H121 0.97, Si82 1.85", "H120": "N79 1.23"}, "bader_charges_e": {"N79": -1.92, "Si82": 3.21, "N85": -1.92, "H98": 0.48, "O119": -1.37, "H120": 0.59, "sum over the atoms from the gas": -0.15}, "gap_eV": {"r²SCAN+rVV10": 4.44, "HSE06-D3(BJ)": 5.14}, "dipole_e_Å": -0.03}, {"state": "intermediate 1", "is": "a minimum", "energy_eV": 1.43, "lengths_Å": {"Si82–O119": 1.75, "N79–H120": 1.04, "N85–H98": 2.64, "O119–H120": 1.89, "N79–H98": 1.03, "Si82–N85": 1.79}}, {"state": "intermediate 2", "is": "a minimum", "energy_eV": 0.91, "lengths_Å": {"Si82–O119": 1.77, "N79–H120": 1.02, "N85–H98": 1.98, "O119–H120": 3.99, "N79–H98": 1.04, "Si82–N85": 1.75}}, {"state": "saddle 2", "is": "a saddle", "energy_eV": 1.04, "lengths_Å": {"Si82–O119": 1.76, "N79–H120": 1.02, "N85–H98": 1.36, "O119–H120": 3.97, "N79–H98": 1.26, "Si82–N85": 1.8}, "angles_deg": {"H120–O119–Si82": 76, "N85–Si82–O119": 86, "O119–H120–N79": 83, "H98–N79–H120": 101, "N79–H98–N85": 166, "Si82–N85–H98": 97}, "imaginary_wavenumber_per_cm": 897, "stiff_vibrations_per_cm": [1522, 1620, 3399, 3428, 3675, 3746, 3846], "bonded_neighbours_Å": {"N79": "H120 1.02, H98 1.26, Si75 1.77, Si62 1.78", "N85": "H99 1.02, Si73 1.74, Si82 1.80", "H98": "N79 1.26", "O119": "H121 0.96, Si82 1.76", "H120": "N79 1.02"}, "bader_charges_e": {"N79": -1.87, "Si82": 3.21, "N85": -1.87, "H98": 0.51, "O119": -1.43, "H120": 0.46, "sum over the atoms from the gas": -0.36}, "gap_eV": {"r²SCAN+rVV10": 4.46, "HSE06-D3(BJ)": 5.21}, "dipole_e_Å": -0.14}, {"state": "intermediate 3", "is": "a minimum", "energy_eV": 0.85, "lengths_Å": {"Si82–O119": 1.76, "N79–H120": 1.02, "N85–H98": 1.07, "O119–H120": 4.06, "N79–H98": 1.69, "Si82–N85": 1.87}}, {"state": "saddle 3", "is": "a saddle", "energy_eV": 1.45, "lengths_Å": {"Si82–O119": 1.67, "N79–H120": 1.01, "N85–H98": 1.03, "O119–H120": 3.5, "N79–H98": 1.96, "Si82–N85": 2.55}, "angles_deg": {"H120–O119–Si82": 95, "N85–Si82–O119": 70, "O119–H120–N79": 100, "H98–N79–H120": 82, "N79–H98–N85": 154, "Si82–N85–H98": 73}, "stiff_vibrations_per_cm": [1575, 3285, 3517, 3542, 3691, 3793, 3817], "bonded_neighbours_Å": {"N79": "H120 1.01, Si75 1.72, Si62 1.72", "N85": "H99 1.01, H98 1.03, Si73 1.72", "H98": "N85 1.03", "O119": "H121 0.96, Si82 1.67", "H120": "N79 1.01"}, "bader_charges_e": {"N79": -1.99, "Si82": 3.2, "N85": -1.67, "H98": 0.48, "O119": -1.45, "H120": 0.46, "sum over the atoms from the gas": -0.35}, "gap_eV": {"r²SCAN+rVV10": 4.22, "HSE06-D3(BJ)": 4.88}, "dipole_e_Å": 0.13}, {"state": "the path's end", "is": "a minimum", "energy_eV": 0.86, "lengths_Å": {"Si82–O119": 1.65, "N79–H120": 1.01, "N85–H98": 1.01, "O119–H120": 2.08, "N79–H98": 2.82, "Si82–N85": 2.98}, "stiff_vibrations_per_cm": [1611, 2961, 3498, 3528, 3641, 3753, 3829], "bonded_neighbours_Å": {"N79": "H120 1.01, Si75 1.69, Si62 1.70", "N85": "H99 1.01, H98 1.01, Si73 1.68", "H98": "N85 1.01", "O119": "H121 0.96, Si82 1.65", "H120": "N79 1.01"}, "bader_charges_e": {"N79": -2.06, "Si82": 3.22, "N85": -1.69, "H98": 0.46, "O119": -1.44, "H120": 0.51, "sum over the atoms from the gas": -0.29}, "gap_eV": {"r²SCAN+rVV10": 4.24, "HSE06-D3(BJ)": 4.94}, "dipole_e_Å": 0.11}]}, "structures": {"about": "Positions in Å of the reacting groups and the atoms that hold them, with the vacuum along +z. The minima and saddles are r²SCAN+rVV10's. The slab is periodic in its plane, so two bonded atoms may be printed a cell apart."}, "run_times": ["search for the lowest product with the learned potential PET-MAD and D3(BJ), 3 runs (118 to 121 atoms): 735 to 954 s each on 16 vCPUs (AMD EPYC).", "r²SCAN+rVV10 relaxation in VASP, with the learned potential PET-MAD choosing the steps, 17 runs (115 to 121 atoms): 212 to 4,777 s each on 32 vCPUs (AMD EPYC, Intel Xeon).", "r²SCAN+rVV10 single point in VASP, after a rough start in RPBE, 25 runs (115 to 121 atoms): 136 to 467 s each on 32 vCPUs (AMD EPYC, Intel Xeon).", "r²SCAN+rVV10 relaxation of a molecule in VASP, with the learned potential PET-MAD choosing the steps (3 atoms): 79 s on 8 vCPUs (AMD EPYC).", "r²SCAN+rVV10 single point of a molecule in VASP, after a rough start in RPBE (3 atoms): 91 s on 8 vCPUs (AMD EPYC).", "relaxations with the learned potential PET-MAD and D3(BJ) (118 atoms): 545 s on 8 vCPUs (AMD EPYC).", "search for the step's paths with the learned potential PET-MAD and D3(BJ) (121 atoms): 13,598 s on 16 vCPUs (Intel Xeon).", "starts for a second search with the learned potential PET-MAD and D3(BJ) (121 atoms): 663 s on 8 vCPUs (AMD EPYC).", "searches for saddles and their ends with a learned potential, and not DFT (121 atoms): 179 s on one shared H100.", "r²SCAN+rVV10 search for saddles and their ends in VASP, with the learned potential PET-MAD choosing the steps (121 atoms): 9,943 s on 32 vCPUs (AMD EPYC).", "first guesses at the step's saddles with the learned potential PET-MAD and D3(BJ) (121 atoms): 533 s on 16 vCPUs (AMD EPYC).", "relaxations with a learned potential, and not DFT (121 atoms): 70 s on one shared H100.", "checks of the proposed structures with the learned potential PET-MAD and D3(BJ) (121 atoms): 28 s on 8 vCPUs (Intel Xeon).", "rev-vdW-DF2 single point in VASP, after a rough start in RPBE, 7 runs (118 to 121 atoms): 165 to 469 s each on 16 vCPUs (AMD EPYC, Intel Xeon).", "RPBE single point in VASP, after a rough start in RPBE, 7 runs (118 to 121 atoms): 106 to 161 s each on 16 vCPUs (AMD EPYC, Intel Xeon).", "HSE06-D3(BJ) single point in VASP, after a rough start in RPBE, 7 runs (118 to 121 atoms): 208 to 502 s each on 32 vCPUs (AMD EPYC, Intel Xeon).", "rev-vdW-DF2 single point of a molecule in VASP, after a rough start in RPBE (3 atoms): 38 s on 8 vCPUs (Intel Xeon).", "RPBE single point of a molecule in VASP, after a rough start in RPBE (3 atoms): 19 s on 8 vCPUs (Intel Xeon).", "HSE06-D3(BJ) single point of a molecule in VASP, after a rough start in RPBE (3 atoms): 25 s on 8 vCPUs (Intel Xeon).", "r²SCAN+rVV10 force constants by finite differences in VASP, 6 runs (118 to 121 atoms): 5,491 to 7,573 s each on 32 vCPUs (AMD EPYC, Intel Xeon).", "r²SCAN+rVV10 force constants by finite differences in VASP (3 atoms): 425 s on 8 vCPUs (Intel Xeon)."]}